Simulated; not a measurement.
{"formula": "BiCl", "space_group": "C2/m", "property": "relaxed structure and formation energy", "method": {"name": "r²SCAN+rVV10", "program": "dft", "known_error": "On crystals of molecules or chains in our tests, it missed measured formation enthalpies by 0.07 eV per atom and volumes by 3% on average. Its competing phases and elements may have used any of our builds. Put on one zero, their energies agreed within 0.13 meV per atom in nine of ten, but about one magnetic run in fifty ended in another state."}, "notes": ["The values with spin–orbit coupling rest on a further run, with no atom moved. All the others leave it out. In our tests on four compounds of Pb, formation energies lay 0.12 eV per atom below measured enthalpies on average without the coupling, and 0.03 below with it.", "The hull is built from a list of measured and predicted phases of these elements, in the same method. Most of those were relaxed by a learned potential and then loosely by DFT, which in a few left the potential's cell as it was.", "Without spin–orbit coupling, which lowers free atoms of Tl, Pb, Bi and Po, the cohesive energy is too high.", "A label such as Bi1 counts that element's sites, in the structure's order.", "The formation energy is relative to rhombohedral Bi and Cl₂ molecules.", "Its two gaps alone don't show whether spin–orbit coupling has inverted the bands.", "Without spin–orbit coupling, the gap in r²SCAN+rVV10 of a compound of Pb, Bi or Po can be far wider than the real one, as it is in PbTe and Bi₂Te₃.", "With spin–orbit coupling a gap in r²SCAN+rVV10 is usually too narrow, unless the bands are inverted, so it needn't be nearer the real one than the gap without."], "caution": "Some of these results are doubtful; see the notes after them.", "values": {"formation_energy_eV_per_atom": -0.78, "energy_above_hull_meV_per_atom": 40, "cohesive_energy_eV_per_atom": 2.71, "band_gap_eV": 0.72, "gap_is_direct": false, "least_direct_gap_eV": 0.81, "density_g_per_cm3": 6.51, "volume_Å3_per_atom": 31.17, "magnetic_order": "none", "formation_energy_with_spin_orbit_eV_per_atom": -0.743, "band_gap_with_spin_orbit_eV": 0.06, "least_direct_gap_with_spin_orbit_eV": 0.07, "dimensions_of_bonding": 1, "is_polar": false, "nearest_neighbours_Å": {"Bi–Cl": 2.77, "Bi–Bi": 3.0}, "neighbours": {"Bi1": "3 Bi (2 at 3.00 and 1 at 3.05 Å)", "Bi2": "4 Cl (2 at 2.77 and 2 at 2.79 Å) and 1 Bi at 3.05 Å [BiCl₄, flat, with angles of 83, 97 and 179°]", "Cl1": "2 Bi at 2.77 Å (97° apart)", "Cl2": "2 Bi at 2.79 Å (97° apart)"}, "lowest_mixture_of_other_formulas": [{"formula": "BiCl3", "space_group": "Cmc2_1", "share_of_atoms": 0.667, "formation_energy_eV_per_atom": -1.23, "structure_is_from": "our own calculations"}, {"formula": "Bi", "share_of_atoms": 0.333}], "energy_above_that_mixture_meV_per_atom": 40}, "measured": ["Measured on BiCl (phase not stated): formation enthalpy -31.2 kcal/mol, or -0.676 eV/atom (single crystal, 298 K).", "Measured on BiCl (phase not stated): formation enthalpy -31.2 kcal/mol (single crystal, 298 K).", "Measured on BiCl (phase not stated): formation enthalpy -131 kJ/mol, or -0.679 eV/atom (298 K)."], "structure": {"cell": {"a": 12.751, "b": 4.16, "c": 9.965, "beta": 109.32}, "sites": [["Bi", "4i", 0.1636, 0, 0.4921], ["Bi", "4i", 0.2213, 0, 0.8143], ["Cl", "4i", 0.127, 0, 0.134], ["Cl", "4i", 0.432, 0, 0.233]], "relaxed_in": "r²SCAN+rVV10", "before_relaxation": {"source": "a guess, made by putting other elements into another crystal's structure, and relaxing or resizing it with learned potentials", "space_group": "C2/m", "cell": {"a": 14.034, "b": 4.109, "c": 10.422, "beta": 106.59}, "sites": [["Bi", "4i", 0.1696, 0, 0.4893], ["Bi", "4i", 0.2004, 0, 0.7918], ["Cl", "4i", 0.1604, 0, 0.149], ["Cl", "4i", 0.4385, 0, 0.2551]]}}, "notes_on_the_results": {"notes": ["DFT reaches this structure both by itself and after a learned potential has taken the relaxation's first steps. No distortion of lower symmetry was looked for, except any that an order of spins or orbitals brings, so the crystal may be unstable against one.", "The crystal's relaxation moved far from the starting structure.", "Through its 4 Cl, Bi2 shares edges with 2 Bi.", "The strongest bonds, judged by their lengths, form chains, and the shortest contact between those is Cl–Cl at 3.45 Å.", "Another structure of this formula, one built by analogy with a form of BiBr, in space group C2/m too but with its atoms arranged differently, lies 8 meV per atom below the crystal. That structure has a formation energy of −0.788 eV per atom and 31.0 Å³ per atom, and is listed with 16 atoms in its primitive cell. On its own mesh of k-points, that structure's gap is 0.8 eV in r²SCAN+rVV10 (a full calculation, which looks between those k-points, may find it up to 1 eV narrower, or closed).", "No moments survive from a start with parallel spins.", "The band gap is indirect, from the zone-boundary point k = (1, 0, −0.5) to the zone-boundary point k = (1, 0, 0). The least direct gap lies at the zone-boundary point k = (1, 0, 0). Here k is in the reciprocal axes of the conventional cell."]}, "run_times": {"relaxation_and_ground_state": ["The learned potential PET-MAD, first guess at the structure, which DFT may not use (8 atoms): 14 s on 4 vCPUs (AMD EPYC).", "r²SCAN+rVV10 single point, 3 runs (8 atoms): from 12 s (60 k-points) to 19 s (36 k-points, spin-polarised) on 4 vCPUs (Intel Xeon), summing to 50 s.", "r²SCAN+rVV10 relaxation, 2 runs (8 atoms): 6 s (150 k-points, 2 steps) and 15 s (80 k-points, 11 steps) on 16 vCPUs.", "r²SCAN+rVV10 relaxation, 2 runs (8 atoms, 36 k-points): 21 s (6 steps) and 35 s (10 steps) on 4 vCPUs (Intel Xeon).", "r²SCAN+rVV10 single point with band energies (8 atoms, 120 k-points, bands at 169 k-points): 15 s on 16 vCPUs (Intel Xeon).", "r²SCAN+rVV10 single point with band energies, 3 runs (8 atoms, 120 k-points): from 21 s (bands at 10 k-points) to 26 s (bands at 21 k-points) on 4 vCPUs (Intel Xeon), summing to 71 s.", "r²SCAN+rVV10+SOC single point with band energies, 2 runs (8 atoms, 60 k-points): 7 s (bands at 10 k-points) and 27 s (with a search for the band edges over many further k-points) on 16 vCPUs.", "Together these used 31 vCPU-minutes."]}}